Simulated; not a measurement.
{"formula": "TiV7", "space_group": "R-3m", "property": "Bader charges", "method": {"name": "r²SCAN, with Bader's analysis of the density", "program": "our DFT code", "known_error": "In our tests on over 100 crystals, our DFT code's and VASP's mean charges of an element differed by 0.01 e in the median, and by about 0.3 e at most, in perchlorates, where our DFT code's match a calculation with all the electrons."}, "notes": ["Sites are numbered by element in the order of the structure's list, and are given only where an element's atoms differ by 0.05 e or more.", "A Bader charge is not an oxidation state: in a salt it's usually smaller, and in an alloy it also counts how the atoms share the space.", "Our own script averages the atoms' charges, and gives any maximum of the density on a bond between two like atoms of a non-metal or metalloid to those atoms.", "Electrons between the atoms, as in an electride, count as an atom's unless the density has a maximum there.", "The remaining notes are on the crystal's structure and ground state.", "r²SCAN can give a metal moments that are too large, or that the real one lacks, and can choose the wrong order."], "caution": "The crystal's structure or ground state is in some doubt; see the notes after the results.", "values": {"mean_charges_e": {"Ti": 0.78, "V": -0.11}, "charges_of_unlike_sites_e": {"V1": -0.08, "V2": -0.07, "V3": -0.16}, "mean_basin_volumes_Å3": {"Ti": 11.9, "V": 14.4}}, "structure": {"cell": {"a": 8.591, "c": 10.581}, "sites": [["Ti", "6c", 0, 0, 0.1286], ["V", "6c", 0, 0, 0.3793], ["V", "18h", 0.1634, 0.8366, 0.4565], ["V", "18h", 0.1638, 0.8362, 0.7071]], "relaxed_in": "r²SCAN", "starting_structure": "a calculated one from the Alexandria database"}, "ground_state": {"method": "r²SCAN", "program": "our DFT code", "energy_above_hull_meV_per_atom": 28, "magnetic_order": "antiferromagnetic", "kind_of_order_is_decided_in_this_method": false}, "notes_on_the_results": {"notes": ["The remaining notes are on the crystal's structure and ground state.", "The magnetic order is undecided, since the lowest states are too close to rank with confidence."]}, "run_times": {"this_property": ["Our DFT code, r²SCAN single point with Bader charges (16 atoms, 432 k-points, spin-polarised): 2.0 min on 16 vCPUs (AMD EPYC)."]}}